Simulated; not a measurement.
{"formula": "Ba2AgNpS5", "space_group": "Cmc2_1", "property": "relaxed structure and formation energy", "method": {"name": "r²SCAN+rVV10", "program": "dft", "known_error": "On compounds of Pa to Cm in our tests, with or without rVV10, it missed over 50 measured formation enthalpies by 0.07 to 0.08 eV per atom and 147 volumes by 2.2% on average."}, "notes": ["A learned potential took the relaxation's first steps, and DFT finished it. No distortion of lower symmetry was looked for, except any that an order of spins or orbitals brings, so the crystal may be unstable against one.", "The values with spin–orbit coupling rest on a further run, with no atom moved and the spins started along c. All the others leave it out. With Pa to Cm we haven't tested the coupling's effect on the formation energy against measurement, and it can differ much between functionals and between programs.", "The hull is built from a list of measured and predicted phases of these elements, in the same method. Most of those were relaxed by a learned potential and then loosely by DFT, which in a few left the potential's cell as it was.", "In our tests the cohesive energies of 22 transition metals missed by 0.4 eV per atom on average, and a compound carries its elements' errors in proportion.", "In our tests the cohesive energies of Th to Cm missed by up to 1 eV per atom.", "A label such as Ba1 counts that element's sites, in the structure's order.", "Our list of phases has no other structure of this formula, so none was compared.", "A partly filled 5f shell has several states in r²SCAN, and a calculation can end in one that is up to 0.1 eV per atom above the lowest, with another gap and another ranking of the magnetic orders.", "The moments on neptunium are the spins alone, without the orbital moment, which opposes the spin and is usually as large or larger. The real moments on neptunium, and their order, may be quite different, or they may vanish.", "Neptunium has no stable isotope, so this crystal is radioactive.", "With spin–orbit coupling a gap in r²SCAN+rVV10 is usually too narrow, so it needn't be nearer the real one than the gap without.", "r²SCAN+rVV10 can choose the wrong magnetic order, or give one to a crystal that really has none."], "values": {"formation_energy_eV_per_atom": -1.735, "energy_above_hull_meV_per_atom": 64, "cohesive_energy_eV_per_atom": 4.84, "band_gap_eV": 0.57, "gap_is_direct": true, "least_direct_gap_eV": 0.57, "density_g_per_cm3": 5.53, "volume_Å3_per_atom": 26.04, "magnetic_order": "antiferromagnetic", "kind_of_order_is_decided_in_this_method": true, "net_moment_μB_per_formula_unit": 0.0, "formation_energy_with_spin_orbit_eV_per_atom": -1.739, "band_gap_with_spin_orbit_eV": 0.4, "dimensions_of_bonding": 3, "is_polar": true, "nearest_neighbours_Å": {"Ag–S": 2.45, "Np–S": 2.52, "Ba–S": 3.03}, "neighbours": {"Ag": "4 S (1 at 2.45, 2 at 2.51 and 1 at 2.63 Å) [AgS₄, with angles of 98, 99, 112 and 121°]", "Ba1": "8 S at 3.03 to 3.55 Å", "Ba2": "8 S at 3.05 to 3.58 Å", "Np": "6 S at 2.52 to 2.74 Å [NpS₆ octahedron, angles 81 to 100°]", "S1": "1 Ag at 2.45 Å and 4 Ba (2 at 3.03 and 2 at 3.05 Å)", "S2": "1 Np at 2.56 Å and 4 Ba at 3.24 Å", "S3": "1 Ag at 2.63 Å, 2 Np at 2.74 Å and 3 Ba (1 at 3.26 and 2 at 3.50 Å)", "S4": "2 Np at 2.71 Å (100° apart) and 3 Ba (1 at 3.21 and 2 at 3.31 Å)", "S5": "2 Ag at 2.51 Å, 1 Np at 2.52 Å and 2 Ba at 3.55 and 3.58 Å"}, "shortest_distances_of_other_pairs_Å": {"Ag–Np": 3.45, "Ag–Ba": 3.88}, "lowest_mixture_of_other_formulas": [{"formula": "Ba2Ag2NpS5", "space_group": "C2/m", "share_of_atoms": 0.556, "formation_energy_eV_per_atom": -1.648, "structure_is_by_analogy": true}, {"formula": "BaNpS3", "space_group": "Pnma", "share_of_atoms": 0.232, "formation_energy_eV_per_atom": -2.157, "structure_is_by_analogy": true}, {"formula": "BaS3", "space_group": "P-42_1m", "share_of_atoms": 0.111, "formation_energy_eV_per_atom": -1.321, "structure_is_from": "the Materials Project"}, {"formula": "Ba4NpS6", "space_group": "R-3c", "share_of_atoms": 0.102, "formation_energy_eV_per_atom": -2.325, "structure_is_by_analogy": true}], "energy_above_that_mixture_meV_per_atom": 64}, "structure": {"cell": {"a": 4.147, "b": 17.751, "c": 12.733}, "sites": [["Ag", "4a", 0, 0.0576, 0], ["Ba", "4a", 0, 0.3774, 0.1237], ["Ba", "4a", 0, 0.3892, 0.7465], ["Np", "4a", 0, 0.2973, 0.4221], ["S", "4a", 0, 0.0034, 0.6725], ["S", "4a", 0, 0.1534, 0.4329], ["S", "4a", 0, 0.1988, 0.0624], ["S", "4a", 0, 0.2105, 0.7857], ["S", "4a", 0, 0.4373, 0.3895]], "relaxed_in": "r²SCAN+rVV10", "before_relaxation": {"source": "a calculated one from the Alexandria database", "space_group": "Cmc2_1", "cell": {"a": 4.167, "b": 18.144, "c": 12.879}, "sites": [["Ag", "4a", 0, 0.0618, 0], ["Ba", "4a", 0, 0.3781, 0.1243], ["Ba", "4a", 0, 0.3902, 0.7476], ["Np", "4a", 0, 0.2945, 0.4213], ["S", "4a", 0, 0.0021, 0.6694], ["S", "4a", 0, 0.1528, 0.4325], ["S", "4a", 0, 0.2015, 0.0576], ["S", "4a", 0, 0.2129, 0.7876], ["S", "4a", 0, 0.4319, 0.3888]]}}, "notes_on_the_results": {"notes": ["Through its 4 S, Ag shares edges with 2 Ba and 2 Np, and corners with 2 Ag (Ag–S–Ag 112°) and 7 Ba. Through its 8 S, Ba1 shares faces with 3 Ba and 1 Np, edges with 3 Ba and 2 Np, and corners with 5 Ag, 4 Ba and 2 Np. Through its 8 S, Ba2 shares faces with 3 Ba, edges with 2 Ag, 3 Ba and 3 Np, and corners with 2 Ag, 4 Ba and 3 Np. Through its 6 S, Np shares a face with 1 Ba, edges with 2 Ag, 5 Ba and 2 Np, and corners with 5 Ba.", "The formation energy is relative to fcc Ag, bcc Ba, α-Np and orthorhombic S₈.", "The band gap is direct, at the zone-boundary point k = (0, 1, 0). r²SCAN puts the filled 5f levels of neptunium too high and the empty ones too low, so the real gap may be much wider than r²SCAN's. Here k is in the reciprocal axes of the conventional cell.", "Spin–orbit coupling changes the gap by at most a third, and on average narrows the direct gaps by under a third of the least one, so the bands are taken not to be inverted by it."]}, "run_times": {"relaxation_and_ground_state": ["The learned potential PET-OMat, first guess at the structure, which DFT may not use (18 atoms): 9 s on 4 vCPUs (AMD EPYC).", "r²SCAN+rVV10 single point (18 atoms, 20 k-points, spin-polarised): 3.0 min on 4 vCPUs (Intel Xeon).", "r²SCAN+rVV10 single point, 14 runs: from 41 s (18 atoms, 81 k-points, light settings) to 10 min (36 atoms, 40 k-points, spin-polarised, light settings) on 16 vCPUs, summing to 48 min.", "r²SCAN+rVV10 relaxation (18 atoms, 81 k-points, spin-polarised, 8 steps): 6.7 min on 16 vCPUs (AMD EPYC).", "r²SCAN+rVV10 single point with band energies, 3 runs (18 atoms, spin-polarised): from 86 s (24 k-points, bands at 9 k-points) to 7.9 min (180 k-points, bands at 90 k-points) on 16 vCPUs, summing to 16 min.", "r²SCAN+rVV10+SOC single point with band energies, 2 runs (18 atoms, 24 k-points): 6.4 min (bands at 9 k-points) and 12 min (with a search for the band edges over many further k-points) on 16 vCPUs.", "Together these used 24 vCPU-hours."]}}